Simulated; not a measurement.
{"formula": "C12H36AgBiI12N4", "space_group": "P-1", "property": "electric field gradients and quadrupole couplings", "method": {"name": "r²SCAN+rVV10", "program": "dft", "known_error": "In our tests on 74 crystals, 83 quadrupole couplings of various elements lay typically 10% from the measured ones, and within 25% four times in five, though small ones can be far off."}, "notes": ["The gradients are for atoms at rest. Vzz is the tensor's principal value of largest size. A coupling is the size of eQVzz/h, for the isotope's tabulated quadrupole moment Q (Stone, IAEA, INDC(NDS)-0833, 2021, and for Bi arXiv:2503.19488). A site's number counts its element's sites in the structure's order. The gradients are calculated with harder PAW data than usual, which can change the gradients at elements other than Bi by about a tenth.", "Spin–orbit coupling is left out, which can move the gradients at and beside Bi and I. In our tests it moved some heavy elements' by next to nothing, and Bi's in Bi₂Se₃ by over half.", "Our tests had no ²H, and no ¹⁴N in a molecule. Where water or a CH₃, NH₃ or NH₄ group turns, a measured coupling is an average, and can be far smaller.", "The remaining notes are on the crystal's structure and ground state.", "r²SCAN+rVV10 puts Cu's and Ag's filled d levels too high, so such a compound's gap is typically 0.6 to 1.1 eV too narrow, and can close.", "With spin–orbit coupling a gap in r²SCAN+rVV10 is usually too narrow, so it needn't be nearer the real one than the gap without."], "caution": "Some of these results are doubtful; see the notes after them.", "values": {"sites": {"Ag": {"Vzz_1e21_V_per_m2": -15.6, "asymmetry": 0.11}, "Bi": {"Vzz_1e21_V_per_m2": -1.62, "asymmetry": 0.82, "Vzz_axis": "at 56° to its shortest bond (to I)", "isotope": "209Bi", "quadrupole_coupling_size_MHz": 16.6, "highest_NQR_line_MHz": 2.6}, "C1": {"Vzz_1e21_V_per_m2": -1.03, "asymmetry": 0.88}, "C2": {"Vzz_1e21_V_per_m2": 4.42, "asymmetry": 0.21}, "C3": {"Vzz_1e21_V_per_m2": 4.07, "asymmetry": 0.28}, "C4": {"Vzz_1e21_V_per_m2": 4.05, "asymmetry": 0.29}, "C5": {"Vzz_1e21_V_per_m2": 4.44, "asymmetry": 0.18}, "C6": {"Vzz_1e21_V_per_m2": -1.03, "asymmetry": 0.88}, "N1": {"Vzz_1e21_V_per_m2": 1.17, "asymmetry": 0.3, "isotope": "14N", "quadrupole_coupling_size_MHz": 0.578, "highest_NQR_line_MHz": 0.477}, "N2": {"Vzz_1e21_V_per_m2": 1.22, "asymmetry": 0.19, "isotope": "14N", "quadrupole_coupling_size_MHz": 0.602, "highest_NQR_line_MHz": 0.481}, "H1": {"Vzz_1e21_V_per_m2": 2.96, "asymmetry": 0.03, "isotope": "2H", "quadrupole_coupling_size_MHz": 0.205, "highest_NQR_line_MHz": 0.155}, "H2": {"Vzz_1e21_V_per_m2": 2.6, "asymmetry": 0.04, "isotope": "2H", "quadrupole_coupling_size_MHz": 0.18, "highest_NQR_line_MHz": 0.137}, "H3": {"Vzz_1e21_V_per_m2": 2.59, "asymmetry": 0.03, "isotope": "2H", "quadrupole_coupling_size_MHz": 0.179, "highest_NQR_line_MHz": 0.136}, "H4": {"Vzz_1e21_V_per_m2": 2.81, "asymmetry": 0.02, "isotope": "2H", "quadrupole_coupling_size_MHz": 0.194, "highest_NQR_line_MHz": 0.146}, "H5": {"Vzz_1e21_V_per_m2": 2.99, "asymmetry": 0.03, "isotope": "2H", "quadrupole_coupling_size_MHz": 0.207, "highest_NQR_line_MHz": 0.157}, "H6": {"Vzz_1e21_V_per_m2": 2.57, "asymmetry": 0.08, "isotope": "2H", "quadrupole_coupling_size_MHz": 0.177, "highest_NQR_line_MHz": 0.137}, "H7": {"Vzz_1e21_V_per_m2": 2.56, "asymmetry": 0.08, "isotope": "2H", "quadrupole_coupling_size_MHz": 0.177, "highest_NQR_line_MHz": 0.137}, "H8": {"Vzz_1e21_V_per_m2": 2.73, "asymmetry": 0.04, "isotope": "2H", "quadrupole_coupling_size_MHz": 0.188, "highest_NQR_line_MHz": 0.143}, "H9": {"Vzz_1e21_V_per_m2": 2.68, "asymmetry": 0.03, "isotope": "2H", "quadrupole_coupling_size_MHz": 0.185, "highest_NQR_line_MHz": 0.14}, "H10": {"Vzz_1e21_V_per_m2": 2.66, "asymmetry": 0.03, "isotope": "2H", "quadrupole_coupling_size_MHz": 0.184, "highest_NQR_line_MHz": 0.139}, "H11": {"Vzz_1e21_V_per_m2": 2.67, "asymmetry": 0.03, "isotope": "2H", "quadrupole_coupling_size_MHz": 0.184, "highest_NQR_line_MHz": 0.14}, "H12": {"Vzz_1e21_V_per_m2": 2.59, "asymmetry": 0.08, "isotope": "2H", "quadrupole_coupling_size_MHz": 0.179, "highest_NQR_line_MHz": 0.138}, "H13": {"Vzz_1e21_V_per_m2": 2.8, "asymmetry": 0.03, "isotope": "2H", "quadrupole_coupling_size_MHz": 0.194, "highest_NQR_line_MHz": 0.147}, "H14": {"Vzz_1e21_V_per_m2": 2.57, "asymmetry": 0.09, "isotope": "2H", "quadrupole_coupling_size_MHz": 0.177, "highest_NQR_line_MHz": 0.137}, "H15": {"Vzz_1e21_V_per_m2": 2.87, "asymmetry": 0.03, "isotope": "2H", "quadrupole_coupling_size_MHz": 0.199, "highest_NQR_line_MHz": 0.15}, "H16": {"Vzz_1e21_V_per_m2": 2.63, "asymmetry": 0.05, "isotope": "2H", "quadrupole_coupling_size_MHz": 0.181, "highest_NQR_line_MHz": 0.138}, "H17": {"Vzz_1e21_V_per_m2": 2.95, "asymmetry": 0.02, "isotope": "2H", "quadrupole_coupling_size_MHz": 0.204, "highest_NQR_line_MHz": 0.154}, "H18": {"Vzz_1e21_V_per_m2": 2.58, "asymmetry": 0.05, "isotope": "2H", "quadrupole_coupling_size_MHz": 0.178, "highest_NQR_line_MHz": 0.136}, "I1": {"Vzz_1e21_V_per_m2": 28.9, "asymmetry": 0.22, "isotope": "127I", "quadrupole_coupling_size_MHz": 481, "highest_NQR_line_MHz": 143}, "I2": {"Vzz_1e21_V_per_m2": 106, "asymmetry": 0.05, "isotope": "127I", "quadrupole_coupling_size_MHz": 1755, "highest_NQR_line_MHz": 526}, "I3": {"Vzz_1e21_V_per_m2": 35.0, "asymmetry": 0.32, "isotope": "127I", "quadrupole_coupling_size_MHz": 583, "highest_NQR_line_MHz": 172}, "I4": {"Vzz_1e21_V_per_m2": 36.8, "asymmetry": 0.18, "isotope": "127I", "quadrupole_coupling_size_MHz": 613, "highest_NQR_line_MHz": 183}, "I5": {"Vzz_1e21_V_per_m2": 106, "asymmetry": 0.04, "isotope": "127I", "quadrupole_coupling_size_MHz": 1761, "highest_NQR_line_MHz": 528}, "I6": {"Vzz_1e21_V_per_m2": 33.7, "asymmetry": 0.17, "isotope": "127I", "quadrupole_coupling_size_MHz": 561, "highest_NQR_line_MHz": 167}}}, "structure": {"cell": {"a": 8.63, "b": 9.34, "c": 12.122, "alpha": 90.06, "beta": 95.14, "gamma": 90.77}, "sites": [["Ag", "1a", 0, 0, 0], ["Bi", "1e", 0.5, 0.5, 0], ["C", "2i", 0.0341, 0.5883, 0.3389], ["C", "2i", 0.0861, 0.4767, 0.259], ["C", "2i", 0.1762, 0.6601, 0.3985], ["C", "2i", 0.3209, 0.1666, 0.6331], ["C", "2i", 0.4142, 0.9967, 0.7812], ["C", "2i", 0.4533, 0.0716, 0.676], ["N", "2i", 0.0515, 0.5968, 0.8006], ["N", "2i", 0.4536, 0.0954, 0.1763], ["H", "2i", 0.0179, 0.6829, 0.8452], ["H", "2i", 0.0368, 0.4641, 0.6019], ["H", "2i", 0.038, 0.3317, 0.7063], ["H", "2i", 0.1117, 0.5275, 0.8545], ["H", "2i", 0.1269, 0.6344, 0.746], ["H", "2i", 0.1536, 0.5242, 0.1961], ["H", "2i", 0.1549, 0.3938, 0.3026], ["H", "2i", 0.2353, 0.7311, 0.3443], ["H", "2i", 0.2137, 0.1077, 0.6086], ["H", "2i", 0.2583, 0.5846, 0.4383], ["H", "2i", 0.2998, 0.2517, 0.6912], ["H", "2i", 0.3115, 0.9273, 0.7677], ["H", "2i", 0.3473, 0.0431, 0.1744], ["H", "2i", 0.3946, 0.0732, 0.8464], ["H", "2i", 0.4481, 0.186, 0.2244], ["H", "2i", 0.4406, 0.864, 0.3057], ["H", "2i", 0.4699, 0.1314, 0.098], ["H", "2i", 0.4767, -0.0079, 0.6135], ["I", "2i", 0.0502, 0.0234, 0.2235], ["I", "2i", 0.1124, 0.7958, 0.5318], ["I", "2i", 0.2029, 0.3081, 0.9766], ["I", "2i", 0.3006, 0.7687, 0.0286], ["I", "2i", 0.3808, 0.2762, 0.4855], ["I", "2i", 0.4591, 0.5419, 0.7471]], "relaxed_in": "r²SCAN+rVV10", "starting_structure": "a measured one from the Crystallography Open Database"}, "ground_state": {"method": "r²SCAN+rVV10", "program": "dft", "energy_above_hull_meV_per_atom": 63, "magnetic_order": "none"}, "notes_on_the_results": {"notes": ["By Löwdin's projections, Bi's p orbital along the axis of Vzz holds 0.79 electrons, and the two across it 0.78 each on average. These counts move charge from anions to cations, so they compare only between sites with like neighbours, and to about 0.03 electron. In our tests an imbalance of under 0.2 electron followed the gradient poorly.", "Where the asymmetry is near 1, Vzz's sign and axis say little.", "The remaining notes are on the crystal's structure and ground state.", "The ground state's band edges weren't searched for again with spin–orbit coupling, so its gap with that may be too wide."]}, "run_times": {"this_property": ["r²SCAN+rVV10 single point with electric field gradients (66 atoms, 40 k-points, 800 eV cutoff): 83 s on 16 vCPUs (AMD EPYC).", "r²SCAN+rVV10 single point (66 atoms, 40 k-points): 59 s on 16 vCPUs (AMD EPYC).", "Together these used 38 vCPU-minutes."]}}